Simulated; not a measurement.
{"formula": "NaAg2OsBr8", "space_group": "P2/m", "property": "altermagnetism and spin splitting", "method": {"name": "r²SCAN+rVV10", "program": "dft", "known_error": "Its classing of a given order agreed with a second analysis for all 137 antiferromagnets in our tests, so it is as sure as the calculated order and structure."}, "notes": ["These values belong to the calculated collinear order, which may well not be the real one, and another order would have others.", "The values leave out spin–orbit coupling.", "The remaining notes are on the crystal's structure and ground state.", "Without a U, r²SCAN+rVV10 can turn an insulating oxide or halide with moments into a metal.", "The magnetic orders were compared without spin–orbit coupling, which is strong on Os, and can change which is lowest.", "r²SCAN+rVV10 can give a metal moments that are too large, or that the real one lacks, and can choose the wrong order."], "structure": {"cell": {"a": 6.397, "b": 8.073, "c": 6.847, "beta": 112.41}, "sites": [["Na", "1a", 0, 0, 0], ["Ag", "2k", 0, 0.2309, 0.5], ["Os", "1b", 0, 0.5, 0], ["Br", "2m", 0.2704, 0, 0.7485], ["Br", "2n", 0.2163, 0.5, 0.7668], ["Br", "4o", 0.2585, 0.2866, 0.2271]], "relaxed_in": "r²SCAN+rVV10", "starting_structure": "a calculated one from the Alexandria database"}, "values": {"is_altermagnet": false, "largest_spin_moment_within_a_sphere_μB": 1.32}, "ground_state": {"method": "r²SCAN+rVV10", "program": "dft", "energy_above_hull_meV_per_atom": 19, "magnetic_order": "antiferromagnetic"}, "notes_on_the_results": {"notes": ["In the calculated order, spins are parallel out to 6.40 Å, and opposed in all of the Os–Os pairs at 6.85 Å and in all at 7.38 Å. The real crystal's pattern can be another.", "It isn't an altermagnet, since a translation takes one spin's atoms to the other's, which makes the two spins' bands the same at every k-point. None of the orders that were searched is one.", "The remaining notes are on the crystal's structure and ground state.", "Spin–orbit coupling takes the ground state's density of states at the Fermi level from 0.29 to 0.36 per eV per atom."]}}